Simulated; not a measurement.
{"formula": "Cs2UAs2O9", "space_group": "Pmmn", "property": "Bader charges", "method": {"name": "r²SCAN, with Bader's analysis of the density", "program": "our DFT code", "known_error": "In our tests on over 100 crystals, our DFT code's and VASP's mean charges of an element differed by 0.01 e in the median, and by about 0.3 e at most, in perchlorates, where our DFT code's match a calculation with all the electrons."}, "notes": ["Sites are numbered by element in the order of the structure's list, and are given only where an element's atoms differ by 0.05 e or more.", "A Bader charge is not an oxidation state: in a salt it's usually smaller, and in an alloy it also counts how the atoms share the space.", "Our own script averages the atoms' charges, and gives any maximum of the density on a bond between two like atoms of a non-metal or metalloid to those atoms.", "The values leave out spin–orbit coupling.", "The remaining notes are on the crystal's structure and ground state.", "Where empty 5f levels set the gap, that in r²SCAN can be far narrower than a hybrid functional's, and we haven't tested it against measurement.", "With spin–orbit coupling a gap in r²SCAN is usually too narrow, so it needn't be nearer the real one than the gap without."], "caution": "The crystal's structure or ground state is in some doubt; see the notes after the results.", "values": {"mean_charges_e": {"Cs": 0.92, "U": 3.08, "As": 2.79, "O": -1.17}, "charges_of_unlike_sites_e": {"O1": -1.25, "O2": -1.25, "O3": -1.2, "O4": -1.2, "O5": -0.95, "O6": -1.24, "O7": -1.23}, "mean_basin_volumes_Å3": {"Cs": 37.5, "U": 15.2, "As": 8.6, "O": 18.0}}, "structure": {"origin_choice": 2, "cell": {"a": 13.048, "b": 13.325, "c": 6.247}, "sites": [["Cs", "4e", 0.25, 0.0741, 0.4856], ["Cs", "4f", 0.5734, 0.25, 0.4924], ["U", "4c", 0, 0, 0], ["As", "4e", 0.25, 0.6293, 0.9999], ["As", "4f", 0.1263, 0.25, 0.9918], ["O", "2a", 0.25, 0.25, 0.1118], ["O", "2b", 0.25, 0.75, 0.119], ["O", "4e", 0.25, 0.633, 0.7383], ["O", "4f", 0.1312, 0.25, 0.7305], ["O", "8g", 0.0526, 0.0144, 0.7368], ["O", "8g", 0.0713, 0.149, 0.1093], ["O", "8g", 0.1453, 0.5791, 0.1183]], "relaxed_in": "r²SCAN", "starting_structure": "a measured one from the Crystallography Open Database"}, "ground_state": {"method": "r²SCAN", "program": "our DFT code", "energy_above_hull_meV_per_atom": 0, "magnetic_order": "none"}, "notes_on_the_results": {"notes": ["The remaining notes are on the crystal's structure and ground state.", "The ground state's band edges weren't searched for again with spin–orbit coupling, so its gap with that may be too wide."]}, "run_times": {"this_property": ["Our DFT code, r²SCAN single point with Bader charges (56 atoms, 32 k-points): 47 s on 16 vCPUs (AMD EPYC)."]}}